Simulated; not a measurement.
{"formula": "Sr3La2Co4FeO15", "space_group": "P1", "property": "electric field gradients and quadrupole couplings", "method": {"name": "r²SCAN+U (U = 2.3 eV on Co and 2.5 eV on Fe)", "program": "dft", "known_error": "In our tests on 74 crystals, none a known magnet or with a U, 83 quadrupole couplings lay typically 10% from the measured ones, but small ones can be far off, and in four salts with nearly degenerate d orbitals Fe's Mössbauer splittings were mostly 1.6 to 3 times too large."}, "notes": ["The gradients are for atoms at rest. Vzz is the tensor's principal value of largest size. A coupling is the size of eQVzz/h, for the isotope's tabulated quadrupole moment Q (Stone, IAEA, INDC(NDS)-0833, 2021). A site's number counts its element's sites in the structure's order.", "The gradients are those of the magnetic state, whose order, uneven filling of the orbitals or slight distortion can give a site a gradient or an asymmetry that the structure's symmetry forbids. Where it makes a site's atoms differ, the largest is given. An NQR line leaves out the hyperfine field of that order, which would split it.", "The remaining notes are on the crystal's structure and ground state.", "r²SCAN+U can choose the wrong magnetic order, or give one to a crystal that really has none.", "With a U, an order of the d orbitals can distort a crystal far more than it really does."], "caution": "Some of these results are doubtful; see the notes after them.", "values": {"sites": {"Sr1": {"Vzz_1e21_V_per_m2": 1.7, "asymmetry": 0.74, "isotope": "87Sr", "quadrupole_coupling_size_MHz": 12.6, "highest_NQR_line_MHz": 2.0}, "Sr2": {"Vzz_1e21_V_per_m2": -1.46, "asymmetry": 0.53, "isotope": "87Sr", "quadrupole_coupling_size_MHz": 10.7, "highest_NQR_line_MHz": 1.75}, "Sr3": {"Vzz_1e21_V_per_m2": -2.63, "asymmetry": 0.69, "isotope": "87Sr", "quadrupole_coupling_size_MHz": 19.4, "highest_NQR_line_MHz": 3.11}, "La1": {"Vzz_1e21_V_per_m2": -5.24, "asymmetry": 0.15, "isotope": "139La", "quadrupole_coupling_size_MHz": 26.1, "highest_NQR_line_MHz": 5.58}, "La2": {"Vzz_1e21_V_per_m2": -3.96, "asymmetry": 0.83, "isotope": "139La", "quadrupole_coupling_size_MHz": 19.7, "highest_NQR_line_MHz": 3.91}, "Co1": {"Vzz_1e21_V_per_m2": 11.9, "asymmetry": 0.03, "Vzz_axis": "towards a neighbouring O", "isotope": "59Co", "quadrupole_coupling_size_MHz": 121, "highest_NQR_line_MHz": 25.8}, "Co2": {"Vzz_1e21_V_per_m2": -11.3, "asymmetry": 0.77, "Vzz_axis": "at 77° to its shortest bond (to O)", "isotope": "59Co", "quadrupole_coupling_size_MHz": 115, "highest_NQR_line_MHz": 23.0}, "Co3": {"Vzz_1e21_V_per_m2": -11.1, "asymmetry": 0.74, "Vzz_axis": "at 73° to its shortest bond (to O)", "isotope": "59Co", "quadrupole_coupling_size_MHz": 113, "highest_NQR_line_MHz": 22.7}, "Co4": {"Vzz_1e21_V_per_m2": 12.1, "asymmetry": 0.03, "Vzz_axis": "towards a neighbouring O", "isotope": "59Co", "quadrupole_coupling_size_MHz": 123, "highest_NQR_line_MHz": 26.3}, "Fe": {"Vzz_1e21_V_per_m2": 0.49, "asymmetry": 0.45}, "O1": {"Vzz_1e21_V_per_m2": 9.27, "asymmetry": 0.34, "isotope": "17O", "quadrupole_coupling_size_MHz": 5.74, "highest_NQR_line_MHz": 1.68}, "O2": {"Vzz_1e21_V_per_m2": 12.6, "asymmetry": 0.23, "isotope": "17O", "quadrupole_coupling_size_MHz": 7.82, "highest_NQR_line_MHz": 2.32}, "O3": {"Vzz_1e21_V_per_m2": 10.2, "asymmetry": 0.19, "isotope": "17O", "quadrupole_coupling_size_MHz": 6.34, "highest_NQR_line_MHz": 1.89}, "O4": {"Vzz_1e21_V_per_m2": 10.9, "asymmetry": 0.39, "isotope": "17O", "quadrupole_coupling_size_MHz": 6.77, "highest_NQR_line_MHz": 1.98}, "O5": {"Vzz_1e21_V_per_m2": 11.1, "asymmetry": 0.19, "isotope": "17O", "quadrupole_coupling_size_MHz": 6.85, "highest_NQR_line_MHz": 2.04}, "O6": {"Vzz_1e21_V_per_m2": 11.3, "asymmetry": 0.26, "isotope": "17O", "quadrupole_coupling_size_MHz": 6.99, "highest_NQR_line_MHz": 2.07}, "O7": {"Vzz_1e21_V_per_m2": 10.6, "asymmetry": 0.14, "isotope": "17O", "quadrupole_coupling_size_MHz": 6.55, "highest_NQR_line_MHz": 1.96}, "O8": {"Vzz_1e21_V_per_m2": 12.9, "asymmetry": 0.27, "isotope": "17O", "quadrupole_coupling_size_MHz": 7.99, "highest_NQR_line_MHz": 2.36}, "O9": {"Vzz_1e21_V_per_m2": 9.11, "asymmetry": 0.33, "isotope": "17O", "quadrupole_coupling_size_MHz": 5.64, "highest_NQR_line_MHz": 1.66}, "O10": {"Vzz_1e21_V_per_m2": 12.8, "asymmetry": 0.34, "isotope": "17O", "quadrupole_coupling_size_MHz": 7.94, "highest_NQR_line_MHz": 2.33}, "O11": {"Vzz_1e21_V_per_m2": 12.0, "asymmetry": 0.14, "isotope": "17O", "quadrupole_coupling_size_MHz": 7.42, "highest_NQR_line_MHz": 2.22}, "O12": {"Vzz_1e21_V_per_m2": 12.5, "asymmetry": 0.27, "isotope": "17O", "quadrupole_coupling_size_MHz": 7.75, "highest_NQR_line_MHz": 2.29}, "O13": {"Vzz_1e21_V_per_m2": 11.7, "asymmetry": 0.26, "isotope": "17O", "quadrupole_coupling_size_MHz": 7.27, "highest_NQR_line_MHz": 2.15}, "O14": {"Vzz_1e21_V_per_m2": 12.6, "asymmetry": 0.2, "isotope": "17O", "quadrupole_coupling_size_MHz": 7.83, "highest_NQR_line_MHz": 2.33}, "O15": {"Vzz_1e21_V_per_m2": 12.6, "asymmetry": 0.28, "isotope": "17O", "quadrupole_coupling_size_MHz": 7.78, "highest_NQR_line_MHz": 2.3}}}, "structure": {"cell": {"a": 5.432, "b": 5.44, "c": 11.483, "alpha": 103.05, "beta": 90.09, "gamma": 119.87}, "sites": [["Sr", "1a", 0, 0, 0], ["Sr", "1a", 0.1911, 0.3826, 0.595], ["Sr", "1a", 0.3908, 0.7922, 0.1946], ["La", "1a", 0.602, 0.1936, 0.7994], ["La", "1a", 0.7859, 0.5817, 0.3937], ["Co", "1a", 0.3022, 0.5932, 0.8991], ["Co", "1a", 0.4903, 0.9872, 0.4974], ["Co", "1a", 0.6925, 0.395, 0.0964], ["Co", "1a", 0.8987, 0.7889, 0.6949], ["Fe", "1a", 0.0919, 0.1876, 0.2953], ["O", "1a", 0.1255, 0.6742, 0.7901], ["O", "1a", 0.1298, 0.1881, 0.7974], ["O", "1a", 0.1617, 0.8666, 0.5884], ["O", "1a", 0.2876, 0.0669, 0.3923], ["O", "1a", 0.3174, 0.5912, 0.4002], ["O", "1a", 0.401, 0.2914, 0.1981], ["O", "1a", 0.4873, 0.5059, 0.9986], ["O", "1a", 0.4957, 0.0103, 0.9908], ["O", "1a", 0.6398, 0.7001, 0.8012], ["O", "1a", 0.6638, 0.3806, 0.5918], ["O", "1a", 0.6801, 0.9107, 0.608], ["O", "1a", 0.7987, 0.099, 0.4021], ["O", "1a", 0.8819, 0.7846, 0.1991], ["O", "1a", 0.8958, 0.3056, 0.2012], ["O", "1a", 0.9711, 0.4905, 0.9898]], "relaxed_in": "r²SCAN+U (U = 2.3 eV on Co and 2.5 eV on Fe)", "starting_structure": "a calculated one from the Materials Project"}, "ground_state": {"method": "r²SCAN+U", "program": "dft", "energy_above_hull_meV_per_atom": 25, "magnetic_order": "ferromagnetic", "kind_of_order_is_decided_in_this_method": false}, "notes_on_the_results": {"notes": ["By Löwdin's projections, Co1's d orbitals hold 6.92 electrons, and dxy + dx²−y² − (dxz + dyz)/2 − dz² is +0.64, with z along the axis of Vzz; Co2's d orbitals hold 7.07 electrons, and dxy + dx²−y² − (dxz + dyz)/2 − dz² is −0.44, with z along the axis of Vzz; Co4's d orbitals hold 6.91 electrons, and dxy + dx²−y² − (dxz + dyz)/2 − dz² is +0.64, with z along the axis of Vzz. These counts move charge from anions to cations, so they compare only between sites with like neighbours, and to about 0.03 electron. A positive imbalance makes Vzz more positive, but uneven p orbitals, which aren't counted, often outweigh it.", "At Sr1, Sr2, Sr3, La1, La2, Fe, O1, O2, O3, O4, O5, O6, O7, O8, O9, O10, O11, O12, O13, O14 and O15, a coarser mesh of k-points may change the gradient by up to a quarter, or by 0.04 × 10²¹ V/m² where it is small.", "Where the asymmetry is near 1, Vzz's sign and axis say little.", "The remaining notes are on the crystal's structure and ground state.", "The crystal's relaxation began in space group R3m with 25 atoms in the primitive cell, and didn't keep that symmetry.", "The electrons with a U may settle in several states, and this is the lowest that a search found in this cell.", "The crystal comes out as a metal with its U, which suits insulators: a U favours moments, and an order of charges or orbitals that would open a gap can be missed."]}, "run_times": {"this_property": ["r²SCAN+U single point with electric field gradients, 2 runs (25 atoms, spin-polarised): 4.0 min (192 k-points) and 9.5 min (400 k-points) on 16 vCPUs (AMD EPYC).", "r²SCAN+U single point (25 atoms, 360 k-points, spin-polarised): 10 min on 16 vCPUs (AMD EPYC).", "Together these used 6.3 vCPU-hours."]}}